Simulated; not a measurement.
{"material": "NiAl(110) on VN(001) (rock salt structure)", "family": "metal films on conducting carbides and nitrides", "design": {"metal": "NiAl(110)", "substrate": "VN(001)"}, "interface": "NiAl(110) on VN(001) (rock salt structure)", "metal_structure": "caesium chloride", "model": "A clean film on a clean face, at 0 K. It is strained to a common cell with at least six of its atoms to a layer, and never to a smaller one or a multiple of that, even where the two lattices match, so it usually meets the face at many different sites. The work of adhesion is the work to part them, or twice the metal's surface energy if that is less. The contact angle follows from it by the Young–Dupré equation.", "method": "r²SCAN+rVV10 with PAW at 450 eV, in the DFT code. The learned potential PET-MAD searched for the face's reconstruction and the film's placing, and DFT relaxed the lowest that it found, with the ceramic's lower half held and the film's outer layers rigid. There is no dipole correction. Each material's crystal and surface energy, and an insulator's band edges, were calculated once beforehand, and aren't among this design's timed runs.", "check_against_measurements": {"summary": "The work of adhesion was compared with published wetting, mostly read at second hand (Samsonov 1980, Xiao 1996, Nicholas 1998, Frage 2002, and others). Nearly all is of liquid drops, whose works were divided by 0.78, the median ratio of the liquids' measured tensions to the calculated surface energies. Only six pairs on these crystals were scored, too few for a verdict. Changes between Ag, Cu, Co and Ni on TiN were 0.89 J/m² off, against 1.68 for predicting none. The one change of substrate was 2.7 J/m² off, against a single doubtful angle for Co on ZrN, so the least change is supported only for a change of metal. On TiN and TiC, Ag, Cu, Co and Sn came out 0.5 to 1.2 J/m² too high. Pairs that reacted in the laboratory or were disputed were left out, though some are allowed here, such as Co on TiC. The angle was not scored, and the height is unchecked. Those six are all on the rock salt structure. Two that were found later, Cu on Mo₂C and Ag on Ti₂SnC, were missed by 0.1 and 0.2 J/m². The second was calculated to wet fully, so its value is just twice silver's surface energy. The other structures are unchecked, as are films of Sb, Bi and compounds.", "properties": {"work of adhesion": {"bar": "missed, with an error in a change of 1.30 J/m² where at most 0.45 was allowed, on 4 independent changes where 8 were needed", "least_change_taken_as_resolved": "1.5 J/m²"}}}, "warnings": ["The film is perfectly ordered, and none of its elements is let gather at a face. Its contact angle is only formal."], "work_of_adhesion_J_per_m2": 1.86, "work_to_part_J_per_m2": 1.86, "work_to_part_before_sides_relax_J_per_m2": 2.32, "work_to_part_by_PET_MAD_J_per_m2": 1.19, "given_back_as_sides_relax_J_per_m2": {"film": 0.14, "ceramic": 0.32}, "contact_angle_degrees": 94, "metal_surface_energy_J_per_m2": 2.0, "ceramic_surface_energy_mean_of_both_faces_J_per_m2": 1.33, "first_layer_above_highest_ceramic_atom_angstrom": 2.23, "first_layer_to_nearest_ceramic_atom": {"Al–V": {"least_angstrom": 2.82, "mean_angstrom": 2.88, "film_atoms": 8, "film_atoms_near_the_least": 8, "near_means_within_angstrom": 0.35}, "Al–N": {"least_angstrom": 1.98, "mean_angstrom": 2.18, "film_atoms": 8, "film_atoms_near_the_least": 6, "near_means_within_angstrom": 0.35}, "Ni–V": {"least_angstrom": 2.64, "mean_angstrom": 2.73, "film_atoms": 8, "film_atoms_near_the_least": 8, "near_means_within_angstrom": 0.35}, "Ni–N": {"least_angstrom": 2.88, "mean_angstrom": 3.05, "film_atoms": 8, "film_atoms_near_the_least": 7, "near_means_within_angstrom": 0.35}}, "in_the_top_angstrom_of_a_cell_of_the_bare_face": "1 N and 1 V", "area_angstrom2": 92.1, "film_principal_strains": [0.0657, -0.064], "angle_as_laid_between_film_shortest_in_plane_bond_and_face_shortest_repeat_degrees": 33.7, "k_mesh": [3, 3, 1], "crystals": ["NiAl is indexed in Pm-3m, with a = 2.857 Å, as DFT relaxed it. It started from the Crystallography Open Database's entry 9008802, which PET-MAD relaxed first."], "structure_relaxed_by_PET_MAD": {"cell_angstrom": [[2.894, 8.682, 0.0], [-8.682, 5.788, 0.0], [0.0, 0.0, 25.796]], "elements": ["V", "V", "V", "V", "V", "V", "V", "V", "V", "V", "V", "N", "N", "N", "N", "N", "N", "N", "N", "N", "N", "N", "V", "V", "V", "V", "V", "V", "V", "V", "V", "V", "V", "N", "N", "N", "N", "N", "N", "N", "N", "N", "N", "N", "V", "V", "V", "V", "V", "V", "V", "V", "V", "V", "V", "N", "N", "N", "N", "N", "N", "N", "N", "N", "N", "N", "V", "V", "V", "V", "V", "V", "V", "V", "V", "V", "V", "N", "N", "N", "N", "N", "N", "N", "N", "N", "N", "N", "Al", "Al", "Al", "Al", "Al", "Al", "Al", "Al", "Ni", "Ni", "Ni", "Ni", "Ni", "Ni", "Ni", "Ni", "Al", "Al", "Al", "Al", "Al", "Al", "Al", "Al", "Ni", "Ni", "Ni", "Ni", "Ni", "Ni", "Ni", "Ni", "Al", "Al", "Al", "Al", "Al", "Al", "Al", "Al", "Ni", "Ni", "Ni", "Ni", "Ni", "Ni", "Ni", "Ni", "Al", "Al", "Al", "Al", "Al", "Al", "Al", "Al", "Ni", "Ni", "Ni", "Ni", "Ni", "Ni", "Ni", "Ni"], "positions_angstrom": [[-4.327, 7.233, 5.735], [-4.327, 10.127, 5.735], [-4.327, 13.021, 5.735], [-1.433, 4.339, 5.735], [-1.433, 7.233, 5.735], [-1.433, 10.127, 5.735], [-4.327, 4.339, 5.735], [-7.221, 7.233, 5.735], [-7.221, 10.127, 5.735], [1.461, 7.233, 5.735], [-1.433, 1.445, 5.735], [-5.777, 8.681, 5.5], [-5.777, 11.575, 5.5], [-8.671, 5.787, 5.5], [-2.883, 5.787, 5.5], [-2.883, 8.681, 5.5], [-2.883, 11.575, 5.5], [-5.777, 5.787, 5.5], [0.011, 2.893, 5.5], [0.011, 5.787, 5.5], [0.011, 8.681, 5.5], [-2.883, 2.893, 5.5], [-5.788, 5.788, 7.63], [-5.788, 8.682, 7.63], [-5.788, 11.576, 7.63], [-2.894, 2.894, 7.63], [-2.894, 5.788, 7.63], [-2.894, 8.682, 7.63], [-2.894, 11.576, 7.63], [0.0, 0.0, 7.63], [0.0, 2.894, 7.63], [0.0, 5.788, 7.63], [0.0, 8.682, 7.63], [-4.341, 7.235, 7.63], [-4.341, 10.129, 7.63], [-4.341, 13.023, 7.63], [-1.447, 4.341, 7.63], [-1.447, 7.235, 7.63], [-1.447, 10.129, 7.63], [-4.341, 4.341, 7.63], [-7.235, 7.235, 7.63], [1.447, 4.341, 7.63], [1.447, 7.235, 7.63], [-1.447, 1.447, 7.63], [-4.406, 7.19, 9.769], [-4.36, 10.223, 9.836], [-4.424, 12.977, 9.933], [-1.358, 4.322, 9.936], [-1.446, 7.351, 9.846], [-1.366, 10.085, 9.765], [-4.339, 4.521, 9.705], [-7.198, 7.264, 9.978], [1.336, 4.301, 9.976], [1.562, 7.24, 9.977], [-1.507, 1.486, 9.967], [-5.803, 8.711, 9.702], [-5.843, 11.542, 9.739], [0.004, 0.033, 9.77], [-2.829, 5.82, 9.682], [-2.921, 8.702, 9.713], [-2.874, 11.595, 9.682], [-5.878, 5.781, 9.687], [-0.007, 2.847, 9.754], [0.014, 5.81, 9.744], [0.073, 8.651, 9.708], [-2.894, 2.942, 9.681], [-5.65, 5.823, 11.692], [-5.649, 8.635, 11.71], [-5.655, 11.669, 11.797], [-2.968, 2.85, 11.678], [-2.972, 5.848, 11.687], [-2.862, 8.682, 11.807], [-2.883, 11.489, 11.669], [-8.593, 5.67, 11.83], [-0.099, 2.963, 11.835], [-0.111, 5.652, 11.783], [-0.145, 8.722, 11.725], [-4.301, 7.258, 11.734], [-4.33, 10.132, 11.777], [-4.195, 13.026, 11.928], [-1.584, 4.326, 11.926], [-1.445, 7.209, 11.768], [-1.47, 10.129, 11.725], [-4.337, 4.336, 11.612], [-7.192, 7.251, 11.923], [-7.203, 10.121, 11.913], [1.418, 7.211, 11.909], [-1.483, 1.405, 11.924], [-7.63, 15.878, 13.939], [-7.993, 18.774, 14.011], [-12.27, 18.828, 14.004], [-8.456, 21.663, 14.249], [-12.635, 21.717, 13.931], [-8.91, 24.601, 14.255], [-4.191, 18.804, 13.904], [-4.492, 21.683, 13.897], [-5.644, 14.421, 14.544], [-5.934, 17.387, 14.543], [-9.944, 17.405, 14.298], [-6.254, 20.273, 14.513], [-10.33, 20.199, 14.3], [-6.678, 23.21, 14.366], [-10.698, 23.065, 14.376], [-11.112, 26.008, 14.511], [-5.794, 15.904, 16.351], [-6.157, 18.814, 16.36], [-10.133, 18.796, 16.253], [-6.535, 21.741, 16.312], [-10.48, 21.648, 16.274], [-6.893, 24.627, 16.269], [-10.838, 24.535, 16.311], [-11.217, 27.463, 16.361], [-4.72, 23.154, 16.211], [-7.957, 17.347, 16.198], [-9.075, 26.072, 16.236], [-8.298, 20.203, 16.241], [-12.31, 20.247, 16.2], [-8.685, 23.134, 16.275], [-12.654, 23.12, 16.214], [-4.344, 20.243, 16.253], [-7.782, 15.902, 18.275], [-8.143, 18.796, 18.275], [-12.122, 18.796, 18.275], [-8.505, 21.69, 18.275], [-12.484, 21.69, 18.275], [-8.867, 24.584, 18.275], [-4.164, 18.796, 18.275], [-4.526, 21.69, 18.275], [-5.611, 14.455, 18.275], [-5.973, 17.349, 18.275], [-9.952, 17.349, 18.275], [-6.334, 20.243, 18.275], [-10.314, 20.243, 18.275], [-6.696, 23.137, 18.275], [-10.676, 23.137, 18.275], [-11.037, 26.031, 18.275], [-5.792, 15.902, 20.296], [-6.154, 18.796, 20.296], [-10.133, 18.796, 20.296], [-6.515, 21.69, 20.296], [-10.495, 21.69, 20.296], [-6.877, 24.584, 20.296], [-10.856, 24.584, 20.296], [-11.218, 27.478, 20.296], [-4.707, 23.137, 20.296], [-7.962, 17.349, 20.296], [-9.048, 26.031, 20.296], [-8.324, 20.243, 20.296], [-12.303, 20.243, 20.296], [-8.686, 23.137, 20.296], [-12.665, 23.137, 20.296], [-4.345, 20.243, 20.296]]}, "structure_relaxed_by_DFT": {"cell_angstrom": [[2.894, 8.682, 0.0], [-8.682, 5.788, 0.0], [0.0, 0.0, 25.796]], "elements": ["V", "V", "V", "V", "V", "V", "V", "V", "V", "V", "V", "N", "N", "N", "N", "N", "N", "N", "N", "N", "N", "N", "V", "V", "V", "V", "V", "V", "V", "V", "V", "V", "V", "N", "N", "N", "N", "N", "N", "N", "N", "N", "N", "N", "V", "V", "V", "V", "V", "V", "V", "V", "V", "V", "V", "N", "N", "N", "N", "N", "N", "N", "N", "N", "N", "N", "V", "V", "V", "V", "V", "V", "V", "V", "V", "V", "V", "N", "N", "N", "N", "N", "N", "N", "N", "N", "N", "N", "Al", "Al", "Al", "Al", "Al", "Al", "Al", "Al", "Ni", "Ni", "Ni", "Ni", "Ni", "Ni", "Ni", "Ni", "Al", "Al", "Al", "Al", "Al", "Al", "Al", "Al", "Ni", "Ni", "Ni", "Ni", "Ni", "Ni", "Ni", "Ni", "Al", "Al", "Al", "Al", "Al", "Al", "Al", "Al", "Ni", "Ni", "Ni", "Ni", "Ni", "Ni", "Ni", "Ni", "Al", "Al", "Al", "Al", "Al", "Al", "Al", "Al", "Ni", "Ni", "Ni", "Ni", "Ni", "Ni", "Ni", "Ni"], "positions_angstrom": [[-4.327, 7.233, 5.735], [-4.327, 10.127, 5.735], [-4.327, 13.021, 5.735], [-1.433, 4.339, 5.735], [-1.433, 7.233, 5.735], [-1.433, 10.127, 5.735], [-4.327, 4.339, 5.735], [-7.221, 7.233, 5.735], [-7.221, 10.127, 5.735], [1.461, 7.233, 5.735], [-1.433, 1.445, 5.735], [-5.777, 8.681, 5.5], [-5.777, 11.575, 5.5], [-8.671, 5.787, 5.5], [-2.883, 5.787, 5.5], [-2.883, 8.681, 5.5], [-2.883, 11.575, 5.5], [-5.777, 5.787, 5.5], [0.011, 2.893, 5.5], [0.011, 5.787, 5.5], [0.011, 8.681, 5.5], [-2.883, 2.893, 5.5], [-5.788, 5.788, 7.63], [-5.788, 8.682, 7.63], [-5.788, 11.576, 7.63], [-2.894, 2.894, 7.63], [-2.894, 5.788, 7.63], [-2.894, 8.682, 7.63], [-2.894, 11.576, 7.63], [0.0, 0.0, 7.63], [0.0, 2.894, 7.63], [0.0, 5.788, 7.63], [0.0, 8.682, 7.63], [-4.341, 7.235, 7.63], [-4.341, 10.129, 7.63], [-4.341, 13.023, 7.63], [-1.447, 4.341, 7.63], [-1.447, 7.235, 7.63], [-1.447, 10.129, 7.63], [-4.341, 4.341, 7.63], [-7.235, 7.235, 7.63], [1.447, 4.341, 7.63], [1.447, 7.235, 7.63], [-1.447, 1.447, 7.63], [-4.376, 7.12, 9.724], [-4.376, 10.216, 9.774], [-4.409, 12.954, 9.898], [-1.376, 4.286, 9.885], [-1.428, 7.342, 9.812], [-1.41, 10.038, 9.722], [-4.349, 4.49, 9.699], [-7.226, 7.241, 9.921], [1.356, 4.282, 9.915], [1.543, 7.209, 9.931], [-1.485, 1.478, 9.928], [-5.788, 8.675, 9.693], [-5.85, 11.529, 9.717], [0.005, 0.01, 9.769], [-2.806, 5.796, 9.662], [-2.952, 8.687, 9.675], [-2.866, 11.58, 9.672], [-5.89, 5.763, 9.666], [-0.006, 2.83, 9.738], [-0.007, 5.799, 9.743], [0.082, 8.66, 9.697], [-2.916, 2.919, 9.667], [-5.655, 5.85, 11.645], [-5.647, 8.644, 11.679], [-5.708, 11.763, 11.752], [-2.921, 2.865, 11.643], [-3.07, 5.855, 11.636], [-2.832, 8.745, 11.655], [-2.813, 11.503, 11.643], [-8.631, 5.597, 11.814], [-0.052, 3.029, 11.782], [-0.075, 5.601, 11.766], [-0.157, 8.696, 11.698], [-4.292, 7.314, 11.725], [-4.333, 10.17, 11.754], [-4.155, 13.04, 11.929], [-1.608, 4.345, 11.926], [-1.478, 7.193, 11.795], [-1.435, 10.139, 11.726], [-4.342, 4.33, 11.665], [-7.207, 7.256, 11.907], [-7.145, 10.133, 11.906], [1.341, 7.218, 11.92], [-1.453, 1.405, 11.914], [-7.603, 15.882, 13.878], [-8.002, 18.79, 13.95], [-12.231, 18.849, 13.942], [-8.378, 21.658, 14.11], [-12.631, 21.737, 13.877], [-8.932, 24.638, 14.153], [-4.134, 18.801, 13.883], [-4.521, 21.705, 13.9], [-5.63, 14.42, 14.45], [-5.924, 17.412, 14.45], [-9.941, 17.4, 14.2], [-6.22, 20.212, 14.441], [-10.284, 20.237, 14.206], [-6.659, 23.239, 14.316], [-10.676, 23.07, 14.303], [-11.105, 26.078, 14.434], [-5.774, 15.917, 16.245], [-6.13, 18.805, 16.286], [-10.115, 18.813, 16.14], [-6.507, 21.74, 16.203], [-10.451, 21.66, 16.178], [-6.892, 24.653, 16.181], [-10.824, 24.558, 16.202], [-11.208, 27.496, 16.282], [-4.706, 23.181, 16.167], [-7.949, 17.364, 16.11], [-9.068, 26.107, 16.15], [-8.273, 20.208, 16.148], [-12.283, 20.261, 16.108], [-8.661, 23.14, 16.147], [-12.632, 23.126, 16.164], [-4.325, 20.254, 16.199], [-7.765, 15.917, 18.181], [-8.127, 18.811, 18.181], [-12.106, 18.811, 18.181], [-8.489, 21.705, 18.181], [-12.468, 21.705, 18.181], [-8.851, 24.599, 18.181], [-4.148, 18.811, 18.181], [-4.51, 21.705, 18.181], [-5.595, 14.47, 18.181], [-5.957, 17.364, 18.181], [-9.936, 17.364, 18.181], [-6.318, 20.258, 18.181], [-10.298, 20.258, 18.181], [-6.68, 23.152, 18.181], [-10.659, 23.152, 18.181], [-11.021, 26.046, 18.181], [-5.776, 15.917, 20.201], [-6.138, 18.811, 20.201], [-10.117, 18.811, 20.201], [-6.499, 21.705, 20.201], [-10.478, 21.705, 20.201], [-6.861, 24.599, 20.201], [-10.84, 24.599, 20.201], [-11.202, 27.493, 20.201], [-4.69, 23.152, 20.201], [-7.946, 17.364, 20.201], [-9.032, 26.046, 20.201], [-8.308, 20.258, 20.201], [-12.287, 20.258, 20.201], [-8.67, 23.152, 20.201], [-12.649, 23.152, 20.201], [-4.329, 20.258, 20.201]]}, "run_times": ["search of a film's placings with PET-MAD (152 atoms): 176 s on 16 vCPUs (AMD EPYC).", "r²SCAN+rVV10 relaxation of a slab, 5 runs (64 to 152 atoms): 289 to 1,189 s each on 16 vCPUs (AMD EPYC, Intel Xeon)."]}